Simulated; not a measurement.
{"formula": "LiAg2CeCl8", "space_group": "P2/m", "property": "magnetic ground state among collinear orders", "method": {"name": "r²SCAN+rVV10", "program": "dft", "known_error": "On insulators without a U in our tests, it told rightly whether a magnet has a net moment or is an antiferromagnet in 124 of 135, missed measured ordered moments by 0.4 μB on average, and gave an order to 9 of 22 that really have none. Its competing phases and elements may have used any of our builds. Put on one zero, their energies agreed within 0.13 meV per atom in nine of ten, but about one magnetic run in fifty ended in another state."}, "notes": ["The moments are spins alone, and a site's is that within a sphere whose radius is about 0.4 of its atom's shortest bond.", "A label such as Cl1 counts that element's sites, in the structure's order.", "r²SCAN leaves the 4f electron of trivalent Ce at the Fermi level, which can make an insulator a metal. A partly filled 4f shell has several states in r²SCAN, and a calculation can end in one that is up to 0.1 eV per atom above the lowest."], "caution": "Some of these results are doubtful; see the notes after them.", "values": {"magnetic_order": "ferromagnetic", "kind_of_order_is_decided_in_this_method": false, "net_moment_μB_per_formula_unit": 1.0, "magnetisation_T": 0.04, "site_moments_μB": {"Ag": 0.21, "Cl1": 0.15, "Cl2": 0.08}, "list_of_orders": [{"order": "spins opposed in none of the Ag–Ag pairs at 3.47 Å, all at 6.03 Å and all at 6.48 Å", "energy_meV_per_magnetic_atom": -0.3}, {"order": "spins opposed in none of the Ag–Ag pairs at 3.47 Å, all at 6.03 Å and none at 6.48 Å", "energy_meV_per_magnetic_atom": -0.3}, {"order": "spins opposed in none of the Ag–Ag pairs at 3.47 Å, none at 6.03 Å and all at 6.48 Å", "energy_meV_per_magnetic_atom": 0.0}, {"order": "parallel spins", "energy_meV_per_magnetic_atom": 0}, {"order": "spins opposed in all of the Ag–Ag pairs at 3.47 Å, all at 6.03 Å and all at 6.48 Å", "energy_meV_per_magnetic_atom": 7.7}]}, "structure": {"cell": {"a": 6.032, "b": 7.544, "c": 6.482, "beta": 94.12}, "sites": [["Li", "1a", 0, 0, 0], ["Ag", "2l", 0.5, 0.2298, 0.5], ["Ce", "1b", 0, 0.5, 0], ["Cl", "2m", 0.243, 0, 0.341], ["Cl", "2n", 0.2682, 0.5, 0.3535], ["Cl", "4o", 0.2353, 0.2463, 0.8528]], "relaxed_in": "r²SCAN+rVV10", "starting_structure": "a calculated one from the Alexandria database"}, "ground_state": {"method": "r²SCAN+rVV10", "program": "dft", "energy_above_hull_meV_per_atom": 41}, "notes_on_the_results": {"notes": ["By their coarse meshes of k-points, the list's energies can be several meV off.", "The crystal's strongest bonds, judged by their lengths, formed layers before its relaxation, and now form a three-dimensional network.", "The magnetic order is undecided, since the lowest states are too close to rank with confidence. One of them has opposed spins and no net moment, and the values are for another.", "No state is clearly lower than this one, of those found from 17 collinear starts. The list's distances and energies, per Ag, are from rougher runs with fewer k-points, on the structure relaxed from parallel spins. With the full k-points, and relaxed only where that promised a gain, the best other state lies 0.3 meV per Ag lower. That is so slight that parallel spins are shown by convention. The list leaves out further states, from +8.1 up.", "In r²SCAN+rVV10, a gap as narrow as this crystal's is often half the real one, or less."]}}